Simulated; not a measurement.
{"formula": "CsY10C4I18", "space_group": "P-1", "property": "relaxed structure and formation energy", "method": {"name": "r²SCAN+rVV10", "program": "our DFT code", "known_error": "On compounds with a large volume per atom in our tests, it missed measured formation enthalpies by 0.06 eV per atom and volumes by 1.7% on average. Its competing phases and elements may have used any of our builds. Put on one zero, their energies agreed within 0.13 meV per atom in nine of ten, but about one magnetic run in fifty ended in another state."}, "notes": ["A learned potential took the relaxation's first steps, and DFT finished it. No distortion of lower symmetry was looked for, except any that an order of spins or orbitals brings, so the crystal may be unstable against one.", "The values with spin–orbit coupling rest on a further run, with no atom moved and the spins started along c. All the others leave it out. In our tests on six compounds, our DFT code and VASP differed by 0.01 eV per atom on average in the coupling's effect on the formation energy.", "In our tests the cohesive energies of 22 transition metals missed by 0.4 eV per atom on average, and a compound carries its elements' errors in proportion.", "A label such as Y1 counts that element's sites, in the structure's order.", "Our list of phases has no other structure of this formula, so none was compared.", "Its gap is called direct or indirect in the zone of the magnetic cell, which is twice as large as the crystal's primitive cell and folds its bands.", "r²SCAN+rVV10 can choose the wrong magnetic order, or give one to a crystal that really has none."], "caution": "Some of these results are doubtful; see the notes after them.", "values": {"formation_energy_eV_per_atom": -1.466, "energy_above_hull_meV_per_atom": 0, "cohesive_energy_eV_per_atom": 4.53, "band_gap_eV": 0.41, "gap_is_direct": false, "least_direct_gap_eV": 0.47, "density_g_per_cm3": 5.0, "volume_Å3_per_atom": 33.76, "magnetic_order": "antiferromagnetic", "kind_of_order_is_decided_in_this_method": true, "net_moment_μB_per_formula_unit": 0.0, "formation_energy_with_spin_orbit_eV_per_atom": -1.452, "band_gap_with_spin_orbit_eV": 0.4, "dimensions_of_bonding": 3, "is_polar": false, "nearest_neighbours_Å": {"C–C": 1.42, "Y–C": 2.2, "Y–I": 2.92, "Cs–I": 3.96}, "neighbours": {"Cs": "12 I at 3.96 to 4.32 Å [CsI₁₂ cuboctahedron]", "Y1 and Y4": "2 C at 2.47 to 2.49 Å (33° apart), 5 I at 2.92 to 3.51 Å and 4 Y at 3.45 to 3.72 Å", "Y2 and Y5": "1 C at 2.20 to 2.21 Å and 5 I at 3.00 to 3.29 Å [YCI₅ octahedron, uneven bonds, angles 82 to 95°]", "Y3": "4 C (2 at 2.63, 1 at 2.64 and 1 at 2.65 Å), 4 I at 3.12 to 3.26 Å and 3 Y (1 at 3.21, 1 at 3.60 and 1 at 3.61 Å)", "C1": "1 C at 1.42 Å and 5 Y at 2.21 to 2.65 Å", "C2": "1 C at 1.42 Å and 5 Y (1 at 2.20 and 4 at 2.47 to 2.64 Å)", "I1": "3 Y (1 at 3.03, 1 at 3.13 and 1 at 3.27 Å)", "I2 and I5": "2 Y at 2.92 to 3.18 Å (72 to 75° apart) and 1 Cs at 3.96 to 4.32 Å", "I3": "3 Y (1 at 3.08, 1 at 3.12 and 1 at 3.51 Å, the nearest two 68° apart) and 1 Cs at 4.28 Å", "I4": "3 Y (1 at 3.06, 1 at 3.10 and 1 at 3.26 Å) and 1 Cs at 4.13 Å", "I6": "3 Y (1 at 3.05, 1 at 3.18 and 1 at 3.29 Å) and 1 Cs at 4.07 Å", "I7": "2 Y at 2.92 and 3.12 Å (73° apart)", "I8": "3 Y (1 at 3.05, 1 at 3.14 and 1 at 3.41 Å) and 1 Cs at 4.29 Å", "I9": "3 Y (2 at 3.05 and 1 at 3.22 Å)"}, "lowest_mixture_of_other_formulas": [{"formula": "CsY6C2I12", "space_group": "P-1", "share_of_atoms": 0.636, "formation_energy_eV_per_atom": -1.517, "structure_is_by_analogy": true}, {"formula": "Y2CI3", "space_group": "Pnnm", "share_of_atoms": 0.364, "formation_energy_eV_per_atom": -1.35, "structure_is_by_analogy": true}], "energy_above_that_mixture_meV_per_atom": -11}, "measured": ["Measured at an unlisted temperature: a = 11.138 Å, b = 11.201 Å, c = 11.325 Å, α = 66.92°, β = 87.26° and γ = 60.87° (Zeitschrift für Kristallographie 210, 958, 1995; COD 8103967). The relaxed volume is 0.3% smaller. In the measured cell, the relaxed fractional coordinates put every atom within 0.13 Å of its measured place.", "Measured: volume 33.86 Å³/atom (diffraction)."], "structure": {"cell": {"a": 11.118, "b": 11.19, "c": 11.316, "alpha": 67.02, "beta": 87.28, "gamma": 60.87}, "sites": [["Cs", "1a", 0, 0, 0], ["Y", "2i", 0.1729, 0.2772, 0.2084], ["Y", "2i", 0.2214, 0.3546, 0.4864], ["Y", "2i", 0.3921, 0.944, 0.4989], ["Y", "2i", 0.4081, 0.3949, 0.207], ["Y", "2i", 0.4627, 0.9647, 0.8246], ["C", "2i", 0.3468, 0.2217, 0.3785], ["C", "2i", 0.4236, 0.1447, 0.3017], ["I", "2i", 0.0576, 0.5269, 0.6701], ["I", "2i", 0.108, 0.0384, 0.3401], ["I", "2i", 0.1403, 0.5711, 0.9956], ["I", "2i", 0.1756, 0.0961, 0.6709], ["I", "2i", 0.2371, 0.6289, 0.3174], ["I", "2i", 0.2733, 0.1448, 0.9967], ["I", "2i", 0.3302, 0.6859, 0.6538], ["I", "2i", 0.4303, 0.7009, 0.0053], ["I", "2i", 0.4783, 0.2481, 0.6717]], "relaxed_in": "r²SCAN+rVV10", "before_relaxation": {"source": "a measured one from the Crystallography Open Database", "space_group": "P-1", "cell": {"a": 11.138, "b": 11.201, "c": 11.325, "alpha": 66.92, "beta": 87.26, "gamma": 60.87}, "sites": [["Cs", "1a", 0, 0, 0], ["Y", "2i", 0.1714, 0.2774, 0.2078], ["Y", "2i", 0.2193, 0.3562, 0.4863], ["Y", "2i", 0.3924, 0.9449, 0.5002], ["Y", "2i", 0.4074, 0.3953, 0.2076], ["Y", "2i", 0.4627, 0.9639, 0.8265], ["C", "2i", 0.356, 0.223, 0.382], ["C", "2i", 0.415, 0.147, 0.296], ["I", "2i", 0.057, 0.527, 0.6691], ["I", "2i", 0.1091, 0.0378, 0.3418], ["I", "2i", 0.1413, 0.5703, 0.9968], ["I", "2i", 0.1772, 0.0956, 0.6714], ["I", "2i", 0.236, 0.6292, 0.3178], ["I", "2i", 0.2751, 0.1434, 0.9969], ["I", "2i", 0.3312, 0.6846, 0.6543], ["I", "2i", 0.4317, 0.6997, 0.0059], ["I", "2i", 0.4776, 0.2478, 0.6715]]}}, "notes_on_the_results": {"notes": ["The hull is built from a list of measured and predicted phases of these elements, in the same method. Most of those were relaxed by a learned potential and then loosely by DFT, which in a few left the potential's cell as it was. Unlike the crystal, the competing phases and elements weren't searched for opposed orders of spins that no one atom holds, which could lower some of them.", "Through its 1 to 4 C and 4 to 5 I, each Y shares faces with 0 to 3 Y, edges with 4 to 6 Y, and corners with 0 to 3 Y. That count leaves out Cs.", "The formation energy is relative to bcc Cs, hcp Y (ferromagnetic in r²SCAN+rVV10, unlike the real metal; the moments lower that metal by about 40 meV per Y atom), graphite and solid I₂.", "The relaxed crystal is itself among the listed phases, one from the Materials Project, and the Materials Project or the COD lists a sample in its space group.", "Each spin is spread over several atoms or lies between them. The spin density's absolute value adds up to 1.23 μB per formula unit, and the moments within atomic spheres, without their signs, to 0.43. The state that counts as parallel spins has a net moment of 1.00 μB per formula unit.", "Spin–orbit coupling changes the gap by at most a third, and on average narrows the direct gaps by under a third of the least one, so the bands are taken not to be inverted by it. Its band edges weren't searched for again with spin–orbit coupling, so its gap with that may be too wide.", "In r²SCAN+rVV10, a gap as narrow as this crystal's is often half the real one, or less."]}, "run_times": {"relaxation_and_ground_state": ["The learned potential PET-MAD, first guess at the structure, which DFT may not use (33 atoms): 15 s on 4 vCPUs (AMD EPYC).", "Our DFT code, r²SCAN+rVV10 single point, 14 runs: from 13 s (33 atoms, 12 k-points, light settings) to 2.4 min (33 atoms, 4×4×4 k-mesh, spin-polarised) on 16 vCPUs (Intel Xeon), summing to 17 min.", "Our DFT code, r²SCAN+rVV10 relaxation, 3 runs (33 atoms): from 48 s (3×3×3 k-mesh, 6 steps) to 2.6 min (3×3×3 k-mesh, spin-polarised, 7 steps) on 16 vCPUs (Intel Xeon), summing to 5.3 min.", "Our DFT code, r²SCAN+rVV10 single point, 23 runs (spin-polarised, light settings): from 38 s (33 atoms, 8 k-points) to 4.3 min (66 atoms, 4 k-points) on 4 vCPUs (Intel Xeon), summing to 43 min.", "Our DFT code, r²SCAN+rVV10 single point, 9 runs (66 atoms, spin-polarised): from 1.9 min (24 k-points) to 12 min (50 k-points) on 16 vCPUs (Intel Xeon), summing to 45 min.", "Our DFT code, r²SCAN+rVV10 single point with band energies, 3 runs (66 atoms, spin-polarised): from 4.8 min (12 k-points, bands at 12 k-points) to 12 min (24 k-points, bands at 94 k-points) on 16 vCPUs (Intel Xeon), summing to 28 min.", "Our DFT code, r²SCAN+rVV10+SOC single point with band energies (66 atoms, 12 k-points, bands at 12 k-points): 3.0 h on 32 vCPUs (Intel Xeon).", "Together these used 123 vCPU-hours."]}}